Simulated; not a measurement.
{"material": "amorphous SiO₂/largely crystalline HfO₂ with an oxide layer of 75% Al and 25% Ho", "family": "dipole layers between amorphous silica and largely crystalline hafnia", "design": {"dopant": "Al", "codopant": "Ho", "share": 25}, "added_cations_1e14_per_cm2": {"Al": 5.44, "Ho": 1.81}, "method": "Learned potentials made this structure. NEP89 quenched the two films, and PET-MAD relaxed them, and then, with every mass set to 25 u, melted the middle of the stack at 5000 K, held it at 3200 K for 4.5 ps, cooled it to 1400 K in 9 ps and then to 100 K, and relaxed it. r²SCAN in our DFT code at 500 eV (PAW, Γ point, dipole correction) then relaxed it for up to 12 steps, towards 0.12 eV/Å. Atoms tagged 0 stayed where the potentials put them, and those tagged 2 moved as one body. The undoped stacks' and crystalline oxides' values were calculated beforehand in our DFT code, with the same PAW files. A threshold shift is the vacuum step of a blank, which is the same stack with a layer of HfO₂, less this stack's. The learned potential is poor for open 4f shells, so it melted Y in place of Ho, and only the DFT relaxation tells the two apart. There Ho is trivalent, with its 4f electrons held in the core, so their levels are left out of the gap.", "check_against_measurements": "This method missed its check: for six elements, differences between mean shifts were 0.32 V off, where 0.25 was allowed and predicting no change gives 0.44. That supports a large change's direction, and not its size. The other quantities are unchecked. Measured with Al alone, in other stacks: +40 mV for each 10¹⁴/cm² (Suarez-Segovia et al., IEEE Electron Device Letters), and +0.12 V for 0.56 nm of its oxide (Zheng et al., IEEE Transactions on Electron Devices, 2022). No measured shift was compared for Ho.", "limits": "There is no silicon channel, gate metal or fixed charge, and the layer was put at the interface by hand. The potentials have no explicit long-range electrostatics. PET-MAD's energies favour large dipoles more than r²SCAN's do, so it probably exaggerates differences between layers. The slab's free faces can set its gap. The melt's height is fixed by an assumed volume for each oxide, which the added thickness mostly repeats.", "note": "This is one small glass. Its step scatters from glass to glass by 0.6 to 1.2 V, depending on the layer, so only the mean of many is a prediction. A state's shares are as our DFT code divides it among the atoms, and another division would give other shares.", "caution": "Some of these results are doubtful; see the notes after them.", "zero_of_the_shifts": "The blank only adds HfO₂ to HfO₂, which should shift nothing, yet its vacuum step lies 0.26 ± 0.05 V from that of the stack with no layer, for an unknown cause. So the zero of these shifts is unsure by about that much, and those from the blank were mostly more negative than the measured ones.", "threshold_shift_of_all_cells_V": {"mean": 0.084, "standard_error": 0.072, "cells": 127, "mean_from_the_stack_with_no_layer": 0.348}, "r2SCAN": {"vacuum_step_hafnia_less_silica_eV": -1.341, "slab_gap_eV": 4.528, "highest_filled_state_shares": {"O": 0.95, "Si": 0.0, "Hf": 0.05, "Al": 0.0, "Ho": 0.0}, "lowest_empty_state_shares": {"O": 0.43, "Si": 0.01, "Hf": 0.54, "Al": 0.01, "Ho": 0.01}, "threshold_shift_V": 0.314, "largest_force_left_eV_per_angstrom": 0.05, "dopants": {"Al": {"effective_coordination_number": 4.24, "oxygen_bond_angstrom": 1.787, "share_of_its_oxygens_on_Si": 0.44, "share_of_its_oxygens_on_Hf": 0.6}, "Ho": {"effective_coordination_number": 4.63, "oxygen_bond_angstrom": 2.207, "share_of_its_oxygens_on_Si": 0.6, "share_of_its_oxygens_on_Hf": 0.5}}, "Si_O_Si_bridges": 40, "oxygens_on_one_Si": 16, "O_O_bonds": 0}, "structure_from_the_learned_potentials": {"cell_angstrom": [10.5, 10.5, 28.0], "elements": "O Si O Si O O O O O O Si O Si O O O O Si O Si O O O Si O O Si O O O O Si Si Si O O Si O Si O O O O O O O Si Si Si O Si O Si Si O Si O O O O Si O Si Si O O O O O O Si O O Hf O O O O O O O Hf O O Hf O O Hf Hf Hf Hf O O O O O Hf O O O O O Hf O Hf Hf Hf O Hf O Hf Hf O O O Hf O Hf Hf O O O O Hf O O O O O O Hf O O Hf O O Hf O O Hf Hf O O O O O O O Al Al O O Ho Al O Al O O O O Al O Al Ho", "tags": "10001100010110110101101110011001111100011100111000100111100001000000010011211212221112221112221121211221212112211211211221221222211222112112221111111111111111111111", "positions_angstrom": [[9.686, 10.265, 12.35], [8.499, 0.38, 6.322], [6.005, 5.307, 7.914], [9.253, 5.872, 6.857], [6.608, 2.119, 12.008], [6.976, 3.548, 9.773], [2.183, 1.842, 8.103], [8.112, 10.235, 7.765], [0.698, 2.908, 6.182], [6.073, 9.101, 9.314], [9.8, 2.844, 7.03], [9.441, 5.844, 10.579], [1.053, 2.125, 9.245], [5.594, 0.103, 7.296], [3.307, 3.704, 12.074], [8.932, 1.969, 10.957], [1.512, 9.627, 7.771], [6.2, 8.118, 10.571], [10.091, 1.973, 8.366], [8.718, 7.02, 9.685], [4.338, 4.092, 9.626], [7.318, 10.379, 5.31], [6.796, 1.001, 9.625], [3.013, 4.256, 10.596], [4.777, 7.692, 11.308], [7.854, 5.862, 6.025], [1.434, 7.113, 6.008], [9.072, 7.322, 12.761], [2.812, 8.346, 9.721], [1.994, 0.681, 5.742], [9.397, 4.352, 7.396], [2.11, 8.124, 13.831], [2.243, 0.357, 15.645], [10.208, 1.175, 11.649], [10.207, 4.956, 13.104], [2.784, 5.901, 10.752], [5.011, 2.874, 6.107], [5.503, 6.865, 5.807], [4.252, 7.87, 5.815], [7.106, 6.874, 10.071], [2.264, 8.162, 12.207], [0.798, 1.038, 10.43], [9.069, 6.907, 8.12], [4.816, 9.271, 5.099], [9.146, 8.477, 10.198], [1.669, 3.522, 9.929], [7.039, 2.275, 13.574], [2.5, 8.381, 8.163], [2.096, 2.129, 6.498], [8.59, 2.023, 6.3], [3.14, 7.452, 11.017], [5.71, 4.23, 5.526], [5.738, 3.947, 8.791], [9.091, 5.795, 12.164], [7.715, 5.067, 12.498], [7.368, 2.175, 10.572], [0.431, 2.056, 12.787], [1.685, 7.072, 7.627], [0.053, 6.23, 5.889], [9.991, 10.393, 6.016], [1.025, 9.971, 6.241], [6.422, 1.03, 14.35], [6.66, 10.376, 8.478], [6.28, 5.552, 6.313], [3.852, 8.416, 7.282], [5.303, 1.534, 5.225], [3.381, 3.003, 6.073], [5.571, 2.79, 7.652], [1.128, 8.597, 5.413], [0.638, 7.602, 14.359], [5.718, 0.02, 5.673], [2.946, 6.941, 5.322], [8.216, 0.27, 19.028], [6.095, 8.325, 13.826], [6.46, 9.253, 21.081], [6.096, 6.512, 14.28], [0.983, 5.294, 19.211], [6.457, 4.006, 21.083], [0.316, 3.787, 15.316], [8.21, 3.68, 22.893], [8.21, 8.932, 22.894], [4.708, 5.121, 21.376], [4.202, 4.633, 15.634], [1.599, 2.356, 17.856], [10.204, 1.132, 17.952], [9.958, 9.254, 21.078], [1.216, 1.238, 22.841], [8.208, 10.369, 21.368], [1.082, 4.261, 17.425], [2.905, 1.134, 18.775], [8.209, 4.499, 17.356], [9.962, 1.28, 20.887], [4.71, 1.238, 22.84], [2.956, 4.008, 21.083], [8.36, 5.142, 15.325], [9.732, 8.45, 17.169], [4.71, 10.368, 21.369], [4.681, 0.025, 19.193], [1.207, 3.678, 22.901], [3.724, 7.366, 16.916], [9.964, 5.696, 17.166], [6.459, 6.531, 20.891], [2.958, 7.784, 22.473], [6.454, 5.622, 17.246], [2.958, 2.531, 22.468], [4.928, 4.248, 17.586], [9.959, 2.534, 22.469], [1.094, 0.232, 19.171], [10.358, 5.799, 15.054], [1.204, 8.931, 22.895], [1.209, 5.119, 21.376], [10.143, 7.019, 18.799], [7.75, 9.123, 14.591], [2.961, 1.284, 20.881], [5.255, 9.274, 15.31], [3.034, 6.694, 18.806], [4.704, 3.678, 22.897], [6.557, 6.904, 18.863], [4.768, 9.143, 17.371], [9.962, 4.003, 21.082], [8.202, 1.241, 22.838], [4.461, 2.498, 18.55], [1.215, 6.491, 22.845], [1.207, 10.37, 21.368], [8.553, 0.148, 16.555], [2.963, 6.534, 20.889], [2.957, 9.259, 21.086], [9.958, 6.53, 20.891], [8.21, 6.49, 22.846], [2.918, 1.618, 14.98], [6.294, 1.394, 18.723], [6.457, 1.281, 20.882], [4.71, 8.928, 22.894], [6.46, 7.782, 22.473], [3.071, 10.423, 17.023], [1.659, 5.74, 15.959], [9.959, 7.786, 22.47], [4.918, 5.376, 19.276], [9.64, 3.034, 17.81], [6.457, 2.533, 22.466], [8.211, 5.12, 21.374], [4.709, 6.488, 22.85], [4.726, 7.914, 19.063], [1.432, 7.835, 18.828], [5.96, 0.428, 17.062], [6.709, 8.506, 17.469], [8.339, 7.975, 19.235], [6.787, 3.07, 17.709], [8.814, 8.83, 11.853], [8.278, 9.253, 17.932], [8.196, 5.387, 19.169], [8.56, 2.549, 13.937], [3.963, 3.164, 13.986], [10.148, 3.205, 13.786], [6.159, 3.567, 14.121], [3.342, 6.189, 15.673], [2.065, 9.611, 14.561], [6.945, 8.837, 11.884], [3.343, 7.186, 14.238], [2.991, 4.832, 17.862], [6.903, 10.443, 15.627], [0.666, 0.529, 16.168], [7.058, 5.097, 14.105], [9.898, 9.433, 15.191]]}, "structure_after_r2SCAN": {"cell_angstrom": [10.5, 10.5, 28.0], "elements": "O Si O Si O O O O O O Si O Si O O O O Si O Si O O O Si O O Si O O O O Si Si Si O O Si O Si O O O O O O O Si Si Si O Si O Si Si O Si O O O O Si O Si Si O O O O O O Si O O Hf O O O O O O O Hf O O Hf O O Hf Hf Hf Hf O O O O O Hf O O O O O Hf O Hf Hf Hf O Hf O Hf Hf O O O Hf O Hf Hf O O O O Hf O O O O O O Hf O O Hf O O Hf O O Hf Hf O O O O O O O Al Al O O Ho Al O Al O O O O Al O Al Ho", "tags": "10001100010110110101101110011001111100011100111000100111100001000000010011211212221112221112221121211221212112211211211221221222211222112112221111111111111111111111", "positions_angstrom": [[9.704, 10.196, 12.366], [8.499, 0.38, 6.322], [6.005, 5.307, 7.914], [9.253, 5.872, 6.857], [6.599, 2.199, 11.955], [7.01, 3.532, 9.72], [2.183, 1.842, 8.103], [8.112, 10.235, 7.765], [0.698, 2.908, 6.182], [6.07, 9.064, 9.253], [9.8, 2.844, 7.03], [9.484, 5.81, 10.5], [1.051, 2.108, 9.245], [5.594, 0.103, 7.296], [3.334, 3.687, 12.052], [8.931, 1.894, 10.943], [1.512, 9.627, 7.771], [6.208, 8.077, 10.496], [10.091, 1.973, 8.366], [8.724, 7.004, 9.675], [4.346, 4.092, 9.622], [7.318, 10.379, 5.31], [6.77, 0.973, 9.645], [3.017, 4.241, 10.586], [4.786, 7.687, 11.304], [7.854, 5.862, 6.025], [1.434, 7.113, 6.008], [9.144, 7.208, 12.767], [2.873, 8.34, 9.693], [1.994, 0.681, 5.742], [9.397, 4.352, 7.396], [2.138, 8.266, 13.713], [2.182, 0.451, 15.489], [10.213, 1.104, 11.634], [10.255, 4.864, 12.973], [2.788, 5.889, 10.738], [5.011, 2.874, 6.107], [5.503, 6.865, 5.807], [4.252, 7.87, 5.815], [7.103, 6.821, 10.024], [2.222, 8.204, 12.09], [0.8, 0.992, 10.405], [9.069, 6.907, 8.12], [4.816, 9.271, 5.099], [9.128, 8.435, 10.259], [1.672, 3.5, 9.937], [7.055, 2.312, 13.516], [2.5, 8.381, 8.163], [2.096, 2.129, 6.498], [8.59, 2.023, 6.3], [3.14, 7.436, 10.986], [5.71, 4.23, 5.526], [5.738, 3.947, 8.791], [9.138, 5.71, 12.074], [7.74, 5.013, 12.362], [7.382, 2.168, 10.54], [0.441, 1.977, 12.766], [1.685, 7.072, 7.627], [0.053, 6.23, 5.889], [9.991, 10.393, 6.016], [1.025, 9.971, 6.241], [6.244, 1.132, 14.223], [6.66, 10.376, 8.478], [6.28, 5.552, 6.313], [3.852, 8.416, 7.282], [5.303, 1.534, 5.225], [3.381, 3.003, 6.073], [5.571, 2.79, 7.652], [1.128, 8.597, 5.413], [0.699, 7.746, 14.279], [5.718, 0.02, 5.673], [2.946, 6.941, 5.322], [8.282, 0.325, 18.756], [5.847, 8.307, 13.596], [6.493, 9.316, 20.818], [6.056, 6.535, 14.093], [1.051, 5.387, 18.955], [6.491, 4.069, 20.819], [0.239, 3.814, 15.243], [8.244, 3.743, 22.63], [8.243, 8.994, 22.631], [4.741, 5.183, 21.113], [4.25, 4.658, 15.372], [1.583, 2.401, 17.674], [10.213, 1.194, 17.833], [9.992, 9.317, 20.814], [1.25, 1.301, 22.578], [8.242, 10.432, 21.105], [1.116, 4.292, 17.152], [2.936, 1.204, 18.535], [8.257, 4.538, 17.13], [9.995, 1.342, 20.624], [4.744, 1.301, 22.577], [2.989, 4.07, 20.82], [8.396, 5.242, 15.124], [9.696, 8.47, 16.868], [4.743, 10.431, 21.106], [4.696, 0.079, 18.959], [1.24, 3.741, 22.638], [3.736, 7.372, 16.683], [10.026, 5.754, 16.928], [6.492, 6.593, 20.628], [2.992, 7.847, 22.209], [6.492, 5.668, 16.997], [2.991, 2.594, 22.205], [4.969, 4.301, 17.325], [9.992, 2.596, 22.206], [1.141, 0.27, 18.956], [10.374, 5.902, 14.836], [1.238, 8.994, 22.632], [1.242, 5.181, 21.112], [10.159, 7.095, 18.53], [7.626, 9.156, 14.246], [2.994, 1.347, 20.617], [5.197, 9.328, 15.12], [3.013, 6.707, 18.547], [4.738, 3.741, 22.633], [6.564, 6.959, 18.601], [4.735, 9.185, 17.184], [9.995, 4.066, 20.819], [8.235, 1.304, 22.575], [4.491, 2.551, 18.285], [1.248, 6.553, 22.581], [1.241, 10.433, 21.104], [8.429, 0.12, 16.262], [2.997, 6.597, 20.625], [2.99, 9.321, 20.823], [9.992, 6.593, 20.628], [8.244, 6.553, 22.583], [2.834, 1.779, 14.934], [6.306, 1.453, 18.45], [6.49, 1.343, 20.619], [4.743, 8.99, 22.631], [6.493, 7.845, 22.21], [3.034, 10.456, 16.824], [1.722, 5.719, 15.594], [9.992, 7.849, 22.207], [4.935, 5.418, 19.012], [9.637, 3.083, 17.672], [6.49, 2.596, 22.203], [8.244, 5.183, 21.11], [4.742, 6.55, 22.587], [4.72, 7.951, 18.841], [1.447, 7.903, 18.522], [5.92, 0.462, 16.841], [6.68, 8.548, 17.222], [8.345, 8.046, 18.966], [6.815, 3.118, 17.447], [8.768, 8.76, 11.925], [8.266, 9.295, 17.634], [8.234, 5.452, 18.917], [8.59, 2.43, 13.888], [4.11, 3.058, 13.872], [10.163, 3.158, 13.735], [6.259, 3.631, 14.085], [3.397, 6.216, 15.406], [2.146, 9.786, 14.319], [6.936, 8.791, 11.794], [3.448, 7.375, 14.062], [3.017, 4.861, 17.578], [6.788, 10.411, 15.365], [0.598, 0.552, 15.991], [7.077, 5.173, 13.96], [9.782, 9.546, 14.932]]}, "notes_on_the_results": {"known_limit": "Where our DFT code holds a lanthanide's 4f shell in the core, it uses pslibrary's PAW files with an added f projector. That projector was set by agreement with VASP, so a repeat in VASP isn't wholly independent. "}, "run_times": ["melt and quench of 2 cells with the learned potential PET-MAD, 64 runs (164 atoms): 3,241 to 6,886 s each on 4 vCPUs (AMD EPYC, Intel Xeon).", "r²SCAN relaxation in our DFT code, 128 runs (164 atoms): 120 to 968 s each on 16 vCPUs (AMD EPYC, Intel Xeon).", "HSE06 single point in our DFT code, 4 runs (164 atoms): 566 to 756 s each on 16 vCPUs (AMD EPYC, Intel Xeon)."]}